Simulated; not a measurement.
{"material": "amorphous SiO₂/largely crystalline HfO₂ with an oxide layer of 75% La and 25% Li", "family": "dipole layers between amorphous silica and largely crystalline hafnia", "design": {"dopant": "La", "codopant": "Li", "share": 25}, "added_cations_1e14_per_cm2": {"La": 5.44, "Li": 1.81}, "method": "Learned potentials made this structure. NEP89 quenched the two films, and PET-MAD relaxed them, and then, with every mass set to 25 u, melted the middle of the stack at 5000 K, held it at 3200 K for 4.5 ps, cooled it to 1400 K in 9 ps and then to 100 K, and relaxed it. r²SCAN at 500 eV (PAW, Γ point, dipole correction) then relaxed it for up to 12 steps, towards 0.12 eV/Å. Atoms tagged 0 stayed where the potentials put them, and those tagged 2 moved as one body. The undoped stacks' and crystalline oxides' values were calculated beforehand in the DFT code, with the same PAW files. A threshold shift is the vacuum step of a blank, which is the same stack with a layer of HfO₂, less this stack's.", "check_against_measurements": "This method missed its check: for six elements, differences between mean shifts were 0.32 V off, where 0.25 was allowed and predicting no change gives 0.44. That supports a large change's direction, and not its size. The other quantities are unchecked. No measured shift was compared for Li.", "limits": "There is no silicon channel, gate metal or fixed charge, and the layer was put at the interface by hand. The potentials have no explicit long-range electrostatics. PET-MAD's energies favour large dipoles more than r²SCAN's do, so it probably exaggerates differences between layers. The slab's free faces can set its gap. The melt's height is fixed by an assumed volume for each oxide, which the added thickness mostly repeats.", "note": "This is one small glass. Its step scatters from glass to glass by 0.6 to 1.2 V, depending on the layer, so only the mean of many is a prediction. A state's shares are as the DFT code divides it among the atoms, and another division would give other shares.", "zero_of_the_shifts": "The blank only adds HfO₂ to HfO₂, which should shift nothing, yet its vacuum step lies 0.26 ± 0.05 V from that of the stack with no layer, for an unknown cause. So the zero of these shifts is unsure by about that much, and those from the blank were mostly more negative than the measured ones.", "threshold_shift_of_all_cells_V": {"mean": -0.738, "standard_error": 0.068, "cells": 127, "mean_from_the_stack_with_no_layer": -0.471}, "r2SCAN": {"vacuum_step_hafnia_less_silica_eV": -1.786, "slab_gap_eV": 4.207, "highest_filled_state_shares": {"Si": 0.02, "O": 0.93, "Hf": 0.01, "La": 0.03, "Li": 0.0}, "lowest_empty_state_shares": {"Si": 0.0, "O": 0.4, "Hf": 0.59, "La": 0.0, "Li": 0.0}, "threshold_shift_V": -0.356, "largest_force_left_eV_per_angstrom": 0.094, "dopants": {"La": {"effective_coordination_number": 5.71, "oxygen_bond_angstrom": 2.471, "share_of_its_oxygens_on_Si": 0.62, "share_of_its_oxygens_on_Hf": 0.52}, "Li": {"effective_coordination_number": 3.76, "oxygen_bond_angstrom": 2.022, "share_of_its_oxygens_on_Si": 0.56, "share_of_its_oxygens_on_Hf": 0.67}}, "Si_O_Si_bridges": 39, "oxygens_on_one_Si": 18, "O_O_bonds": 0}, "structure_from_the_learned_potentials": {"cell_angstrom": [10.5, 10.5, 29.0], "elements": "Si Si O O O Si O Si Si O O Si O O Si O O O O O O Si O O Si Si Si Si O O O Si O O O O Si O Si O O O O O Si O O O Si O O Si O Si O O Si O O O Si O Si O O O O O Si O Si O Hf O Hf O O O O O O O O O Hf Hf Hf Hf O O O O O O O Hf Hf Hf O O O O O Hf Hf O O O O Hf O Hf O O O Hf O Hf Hf O Hf O O Hf O O O O Hf Hf Hf O Hf O O O O O Hf O Hf O O O La O O Li La La O O La La O O O Li O O O La", "tags": "110100111011100001001011010000100110001000000011011111000101111100111011111111111121212121222112112221222221222212122122121212212121112121111222111111111111111111", "positions_angstrom": [[8.674, 4.352, 10.427], [5.75, 7.529, 9.54], [6.332, 1.3, 5.189], [1.286, 4.667, 12.375], [5.314, 8.679, 8.397], [4.929, 1.329, 6.043], [6.088, 4.766, 13.554], [6.245, 3.877, 12.107], [10.11, 8.257, 12.332], [9.841, 3.925, 6.916], [7.015, 2.475, 12.404], [6.239, 8.356, 16.273], [9.359, 2.996, 11.024], [1.359, 10.039, 5.436], [8.41, 9.022, 7.383], [3.289, 8.158, 5.616], [5.456, 6.79, 6.412], [4.784, 3.646, 11.551], [3.045, 9.826, 7.629], [9.927, 9.384, 6.954], [4.49, 6.556, 9.992], [8.284, 3.799, 7.378], [9.848, 0.77, 9.647], [7.953, 7.483, 18.152], [10.483, 0.13, 6.081], [9.008, 3.349, 15.53], [7.74, 1.018, 5.964], [6.879, 6.454, 7.107], [4.402, 2.863, 6.123], [0.426, 1.409, 6.951], [0.318, 9.254, 13.418], [3.821, 6.833, 6.395], [3.861, 0.31, 5.353], [7.413, 3.283, 15.21], [8.718, 7.824, 13.022], [8.003, 7.577, 6.778], [0.567, 2.962, 7.342], [3.082, 6.84, 7.874], [0.046, 2.104, 10.248], [7.867, 2.301, 6.95], [8.279, 9.181, 8.975], [9.19, 0.723, 5.21], [6.716, 6.516, 8.726], [3.444, 5.372, 5.769], [4.472, 10.071, 8.402], [1.948, 3.514, 6.768], [7.463, 7.632, 15.465], [4.121, 10.264, 10.013], [2.856, 9.693, 5.999], [9.84, 9.065, 10.978], [7.379, 4.795, 11.327], [3.383, 5.804, 9.082], [6.467, 8.049, 10.859], [6.93, 0.856, 12.334], [8.104, 3.951, 8.97], [0.556, 2.949, 8.961], [3.469, 4.04, 6.718], [2.05, 5.579, 10.006], [7.447, 10.14, 6.745], [0.535, 6.8, 14.806], [5.919, 3.818, 14.909], [4.271, 8.482, 12.288], [0.9, 5.69, 11.163], [9.894, 5.439, 10.528], [3.98, 4.497, 8.223], [5.157, 0.792, 7.577], [1.12, 1.987, 11.407], [7.75, 0.27, 11.071], [4.165, 9.979, 11.65], [7.414, 4.981, 6.682], [8.897, 10.068, 10.175], [3.223, 6.079, 14.385], [8.016, 6.317, 19.735], [9.899, 5.824, 19.273], [7.55, 1.905, 19.542], [4.938, 2.569, 14.619], [4.092, 5.631, 18.503], [0.556, 7.778, 17.668], [6.088, 7.965, 20.07], [0.797, 7.166, 11.898], [6.916, 9.658, 17.09], [9.404, 2.702, 20.093], [2.374, 9.566, 23.802], [6.21, 0.257, 19.594], [2.372, 2.881, 22.277], [1.123, 1.649, 16.06], [5.872, 8.13, 22.282], [1.351, 5.031, 14.479], [4.122, 6.727, 21.796], [5.651, 2.728, 20.145], [9.374, 9.562, 23.807], [7.622, 9.249, 21.99], [2.372, 1.505, 23.749], [9.172, 8.243, 20.213], [3.794, 9.684, 18.685], [4.124, 0.216, 23.374], [3.597, 6.028, 16.388], [1.957, 9.41, 17.427], [2.373, 6.756, 23.752], [0.622, 9.249, 21.986], [0.625, 6.728, 21.795], [9.629, 1.83, 15.439], [0.622, 3.999, 21.984], [5.872, 2.882, 22.277], [7.624, 0.215, 23.375], [2.37, 4.314, 23.803], [7.621, 6.729, 21.796], [2.833, 0.459, 16.277], [4.121, 1.478, 21.793], [7.623, 5.465, 23.375], [0.625, 1.477, 21.791], [9.373, 2.881, 22.276], [9.227, 4.138, 16.928], [5.874, 4.31, 23.806], [5.277, 9.018, 15.133], [4.122, 5.465, 23.377], [7.624, 1.477, 21.792], [7.555, 9.322, 19.06], [0.623, 5.465, 23.374], [9.373, 6.752, 23.749], [0.498, 7.571, 19.586], [4.123, 4.0, 21.989], [4.232, 2.182, 18.02], [9.373, 8.131, 22.281], [0.971, 9.851, 19.19], [4.126, 9.252, 21.985], [9.373, 1.501, 23.745], [0.506, 10.175, 16.186], [2.374, 8.132, 22.279], [4.172, 1.071, 19.662], [0.624, 0.216, 23.373], [1.743, 2.861, 14.557], [5.41, 3.887, 18.317], [1.967, 4.978, 16.441], [5.872, 9.559, 23.811], [6.889, 4.878, 19.175], [9.373, 4.312, 23.804], [2.356, 1.904, 20.096], [4.325, 7.585, 19.173], [8.841, 0.348, 19.126], [0.455, 1.236, 19.64], [5.874, 1.5, 23.744], [7.623, 4.0, 21.987], [5.87, 6.751, 23.752], [5.154, 0.84, 16.185], [5.308, 4.63, 16.23], [2.901, 0.059, 12.487], [10.102, 3.897, 18.556], [2.484, 8.443, 13.965], [9.481, 6.41, 16.477], [2.463, 7.715, 20.042], [5.306, 7.492, 17.302], [6.382, 7.475, 12.991], [9.054, 9.736, 14.92], [9.823, 4.282, 14.452], [6.841, 2.488, 17.796], [0.714, 2.173, 17.908], [10.413, 3.172, 12.708], [2.866, 7.914, 16.466], [5.363, 0.487, 12.151], [7.465, 0.208, 13.704], [3.078, 2.407, 12.552]]}, "structure_after_r2SCAN": {"cell_angstrom": [10.5, 10.5, 29.0], "elements": "Si Si O O O Si O Si Si O O Si O O Si O O O O O O Si O O Si Si Si Si O O O Si O O O O Si O Si O O O O O Si O O O Si O O Si O Si O O Si O O O Si O Si O O O O O Si O Si O Hf O Hf O O O O O O O O O Hf Hf Hf Hf O O O O O O O Hf Hf Hf O O O O O Hf Hf O O O O Hf O Hf O O O Hf O Hf Hf O Hf O O Hf O O O O Hf Hf Hf O Hf O O O O O Hf O Hf O O O La O O Li La La O O La La O O O Li O O O La", "tags": "110100111011100001001011010000100110001000000011011111000101111100111011111111111121212121222112112221222221222212122122121212212121112121111222111111111111111111", "positions_angstrom": [[8.742, 4.331, 10.398], [5.754, 7.537, 9.516], [6.332, 1.3, 5.189], [1.357, 4.521, 12.211], [5.314, 8.679, 8.397], [4.929, 1.329, 6.043], [6.128, 4.606, 13.422], [6.321, 3.769, 11.961], [10.266, 8.205, 12.149], [9.841, 3.925, 6.916], [7.093, 2.367, 12.24], [6.366, 8.018, 16.006], [9.426, 2.985, 11.011], [1.359, 10.039, 5.436], [8.41, 9.022, 7.383], [3.289, 8.158, 5.616], [5.456, 6.79, 6.412], [4.895, 3.576, 11.326], [3.045, 9.826, 7.629], [9.927, 9.384, 6.954], [4.511, 6.556, 9.986], [8.284, 3.799, 7.378], [9.781, 0.771, 9.573], [7.996, 7.155, 17.846], [10.483, 0.13, 6.081], [9.149, 3.115, 15.32], [7.74, 1.018, 5.964], [6.879, 6.454, 7.107], [4.402, 2.863, 6.123], [0.426, 1.409, 6.951], [0.46, 9.199, 13.236], [3.821, 6.833, 6.395], [3.861, 0.31, 5.353], [7.563, 3.109, 14.964], [8.838, 7.839, 12.814], [8.003, 7.577, 6.778], [0.567, 2.962, 7.342], [3.082, 6.84, 7.874], [0.043, 2.048, 10.202], [7.867, 2.301, 6.95], [8.279, 9.181, 8.975], [9.19, 0.723, 5.21], [6.716, 6.516, 8.726], [3.444, 5.372, 5.769], [4.472, 10.071, 8.402], [1.948, 3.514, 6.768], [7.577, 7.305, 15.18], [4.101, 10.269, 9.996], [2.856, 9.693, 5.999], [10.095, 8.95, 10.736], [7.455, 4.78, 11.305], [3.419, 5.804, 9.062], [6.506, 8.1, 10.792], [7.02, 0.754, 12.387], [8.104, 3.951, 8.97], [0.556, 2.949, 8.961], [3.469, 4.04, 6.718], [2.079, 5.52, 9.917], [7.447, 10.14, 6.745], [0.67, 6.642, 14.617], [6.048, 3.588, 14.717], [4.298, 8.357, 12.176], [0.955, 5.609, 11.07], [9.94, 5.431, 10.452], [3.98, 4.497, 8.223], [5.157, 0.792, 7.577], [1.126, 1.801, 11.328], [8.072, 0.048, 11.369], [4.252, 9.874, 11.602], [7.414, 4.981, 6.682], [9.009, 9.984, 10.169], [3.353, 5.888, 14.209], [8.056, 5.971, 19.408], [9.959, 5.534, 18.976], [7.626, 1.594, 19.18], [5.063, 2.358, 14.386], [4.23, 5.308, 18.282], [0.564, 7.557, 17.398], [6.149, 7.61, 19.759], [0.924, 7.064, 11.825], [7.042, 9.346, 16.771], [9.491, 2.371, 19.778], [2.439, 9.185, 23.485], [6.291, -0.07, 19.279], [2.437, 2.501, 21.959], [1.302, 1.374, 15.736], [5.936, 7.75, 21.965], [1.49, 4.883, 14.29], [4.187, 6.346, 21.479], [5.724, 2.382, 19.834], [9.439, 9.181, 23.489], [7.687, 8.868, 21.672], [2.436, 1.125, 23.432], [9.211, 7.923, 19.903], [3.847, 9.43, 18.436], [4.189, -0.165, 23.056], [3.728, 5.742, 16.183], [2.016, 9.154, 17.206], [2.438, 6.375, 23.434], [0.688, 8.868, 21.669], [0.69, 6.347, 21.478], [9.802, 1.622, 15.117], [0.687, 3.618, 21.666], [5.937, 2.502, 21.959], [7.688, -0.166, 23.058], [2.435, 3.933, 23.486], [7.686, 6.348, 21.478], [2.947, 0.066, 15.878], [4.186, 1.097, 21.475], [7.688, 5.085, 23.058], [0.69, 1.096, 21.473], [9.438, 2.5, 21.959], [9.344, 3.816, 16.755], [5.939, 3.929, 23.488], [5.367, 8.62, 14.858], [4.187, 5.085, 23.06], [7.689, 1.096, 21.474], [7.639, 9.007, 18.765], [0.688, 5.084, 23.057], [9.438, 6.372, 23.432], [0.549, 7.277, 19.293], [4.188, 3.619, 21.671], [4.293, 1.882, 17.699], [9.438, 7.75, 21.963], [1.045, 9.574, 18.954], [4.191, 8.871, 21.668], [9.438, 1.12, 23.428], [0.582, 9.926, 15.95], [2.439, 7.751, 21.962], [4.253, 0.775, 19.339], [0.688, -0.165, 23.055], [1.876, 2.688, 14.3], [5.468, 3.567, 18.044], [2.079, 4.729, 16.239], [5.937, 9.179, 23.493], [7.066, 4.419, 18.867], [9.438, 3.931, 23.486], [2.434, 1.652, 19.816], [4.374, 7.306, 18.851], [8.916, 0.036, 18.762], [0.544, 0.964, 19.323], [5.939, 1.119, 23.426], [7.688, 3.619, 21.669], [5.935, 6.37, 23.434], [5.349, 0.537, 15.809], [5.433, 4.363, 16.036], [3.062, -0.006, 12.516], [10.26, 3.657, 18.337], [2.607, 8.342, 13.871], [9.567, 6.104, 16.207], [2.518, 7.393, 19.737], [5.452, 7.163, 17.04], [6.471, 7.247, 12.812], [9.139, 9.574, 14.707], [9.955, 4.144, 14.318], [6.874, 2.102, 17.437], [0.91, 1.849, 17.588], [10.554, 2.981, 12.664], [3.001, 7.582, 16.503], [5.52, 0.316, 12.01], [7.32, 0.255, 13.894], [3.164, 2.319, 12.298]]}, "run_times": ["melt and quench of 2 cells with the learned potential PET-MAD, 64 runs (162 atoms): 2,010 to 5,324 s each on 4 vCPUs (AMD EPYC, Intel Xeon).", "r²SCAN relaxation, 127 runs (162 atoms): 122 to 1,111 s each on 16 vCPUs (AMD EPYC, Intel Xeon).", "HSE06 single point, 4 runs (162 atoms): 418 to 564 s each on 16 vCPUs (AMD EPYC)."]}